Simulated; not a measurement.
{"formula": "La6PtP2S3", "space_group": "C2/m", "property": "relaxed structure and formation energy", "method": {"name": "r²SCAN+rVV10", "program": "dft"}, "notes": ["A learned potential took the relaxation's first steps, and DFT finished it. No distortion of lower symmetry was looked for, except any that an order of spins or orbitals brings, so the crystal may be unstable against one.", "The values with spin–orbit coupling rest on a further run, with no atom moved and the spins started along c. All the others leave it out.", "The hull is built from a list of measured and predicted phases of these elements, in the same method. Most of those were relaxed by a learned potential and then loosely by DFT, which in a few left the potential's cell as it was.", "In our tests the cohesive energies of 22 transition metals missed by 0.4 eV per atom on average, and a compound carries its elements' errors in proportion.", "The states at the Fermi level are averaged over about 0.1 eV.", "A label such as La1 counts that element's sites, in the structure's order.", "Our list of phases has no other structure of this formula, so none was compared."], "caution": "Some of these results are doubtful; see the notes after them.", "values": {"formation_energy_eV_per_atom": -2.036, "energy_above_hull_meV_per_atom": 51, "cohesive_energy_eV_per_atom": 6.02, "band_gap_eV": 0.0, "states_at_fermi_level_per_eV_per_atom": 0.56, "unenhanced_sommerfeld_coefficient_mJ_per_K2_per_mol_of_atoms": 1.32, "density_g_per_cm3": 6.2, "volume_Å3_per_atom": 26.5, "magnetic_order": "ferromagnetic", "kind_of_order_is_decided_in_this_method": false, "net_moment_μB_per_formula_unit": 0.4, "formation_energy_with_spin_orbit_eV_per_atom": -2.03, "band_gap_with_spin_orbit_eV": 0.0, "dimensions_of_bonding": 3, "is_polar": false, "nearest_neighbours_Å": {"La–P": 2.95, "La–S": 2.95, "La–Pt": 2.97}, "neighbours": {"La1": "3 S (1 at 2.95 and 2 at 3.01 Å), 2 P at 2.96 Å and 1 Pt at 3.01 Å", "La2": "3 P (2 at 2.95 and 1 at 2.96 Å) and 3 S (2 at 3.00 and 1 at 3.01 Å) [LaP₃S₃ octahedron]", "La3": "1 P at 2.97 Å, 2 Pt at 2.97 Å and 3 S (2 at 2.99 and 1 at 3.02 Å) [LaPS₃, with angles of 89, 90 and 179°]", "Pt": "6 La (4 at 2.97 and 2 at 3.01 Å) [octahedron]", "P": "6 La (2 at 2.95, 3 at 2.96 and 1 at 2.97 Å)", "S1 and S2": "6 La at 2.95 to 3.02 Å"}, "lowest_mixture_of_other_formulas": [{"formula": "La3PS2", "space_group": "Immm", "share_of_atoms": 0.5, "formation_energy_eV_per_atom": -2.296, "structure_is_from": "Alexandria"}, {"formula": "La2PS", "space_group": "R-3m", "share_of_atoms": 0.333, "formation_energy_eV_per_atom": -2.199, "structure_is_by_analogy": true}, {"formula": "LaPt", "space_group": "Cmcm", "share_of_atoms": 0.167, "formation_energy_eV_per_atom": -1.237, "structure_is_from": "the Materials Project"}], "energy_above_that_mixture_meV_per_atom": 51}, "structure": {"cell": {"a": 18.403, "b": 4.186, "c": 8.48, "beta": 103.15}, "sites": [["La", "4i", 0.1679, 0, 0.0884], ["La", "4i", 0.1681, 0, 0.5807], ["La", "4i", 0.499, 0, 0.7513], ["Pt", "2a", 0, 0, 0], ["P", "4i", 0.3335, 0, 0.6659], ["S", "2c", 0, 0, 0.5], ["S", "4i", 0.3323, 0, 0.1663]], "relaxed_in": "r²SCAN+rVV10", "before_relaxation": {"source": "a calculated one from the Alexandria database", "space_group": "C2/m", "cell": {"a": 18.405, "b": 4.204, "c": 8.491, "beta": 103.19}, "sites": [["La", "4i", 0.1681, 0, 0.0888], ["La", "4i", 0.1685, 0, 0.5808], ["La", "4i", 0.4988, 0, 0.7483], ["Pt", "2a", 0, 0, 0], ["P", "4i", 0.3337, 0, 0.666], ["S", "2c", 0, 0, 0.5], ["S", "4i", 0.3324, 0, 0.1663]]}}, "notes_on_the_results": {"notes": ["Through its 2 P and 3 S, La1 shares edges with 8 La, and corners with 9 La (La–P/S–La 90 to 180°). Through its 3 P and 3 S, La2 shares edges with 12 La, and corners with 6 La (La–P/S–La 179 to 180°). Through its 1 P and 3 S, La3 shares edges with 5 La, and corners with 10 La (La–S/P–La 89 to 180°). That count leaves out Pt.", "The formation energy is relative to double hcp La, fcc Pt, black P (measured enthalpies usually start from red P or else from white P, which lies higher) and orthorhombic S₈.", "The magnetic order is undecided, since a rougher run with opposed spins, which are slight within the atomic spheres, ended near or below parallel spins and wasn't followed up. DFT often gives a metal weak moments that the real one lacks, so this one's may not be real.", "Its states at the Fermi level have no value with spin–orbit coupling, since the ground state and the further runs with it and without it don't all have the same net moment, which may or may not be the coupling's doing.", "The moments vanish in a run with spin–orbit coupling, so the magnetic order that is given may exist only without it."], "on_the_method": {"known_error": "On compounds with a large volume per atom in our tests, it missed measured formation enthalpies by 0.06 eV per atom and volumes by 1.7% on average. Its competing phases and elements may have used any of our builds. Put on one zero, their energies agreed within 0.13 meV per atom in nine of ten, but about one magnetic run in fifty ended in another state."}}, "run_times": {"relaxation_and_ground_state": ["The learned potential PET-MAD, first guess at the structure, which DFT may not use (12 atoms): 13 s on 4 vCPUs (AMD EPYC).", "r²SCAN+rVV10 single point (12 atoms, 36 k-points, spin-polarised): 20 s on 4 vCPUs (AMD EPYC).", "r²SCAN+rVV10 single point, 11 runs: from 8 s (12 atoms, 120 k-points, light settings) to 7.0 min (24 atoms, 60 k-points, spin-polarised, light settings) on 16 vCPUs, summing to 10 min.", "r²SCAN+rVV10 relaxation (12 atoms, 135 k-points, spin-polarised, 6 steps): 39 s on 16 vCPUs (AMD EPYC).", "r²SCAN+rVV10 single point with band energies (12 atoms, 288 k-points, bands at 225 k-points, spin-polarised): 57 s on 16 vCPUs (AMD EPYC).", "r²SCAN+rVV10 single point with density of states (12 atoms, 80 k-points, 640-point k-mesh for the density of states, spin-polarised): 33 s on 16 vCPUs (AMD EPYC).", "r²SCAN+rVV10+SOC single point with density of states (12 atoms, 80 k-points, 640-point k-mesh for the density of states): 2.6 min on 16 vCPUs (AMD EPYC).", "Together these used 4.0 vCPU-hours."]}}